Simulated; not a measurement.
{"formula": "La9Ru4In5", "space_group": "I4/mmm", "property": "dilute substitutional solute", "of": {"solute": "Cu"}, "method": {"name": "r²SCAN supercell, relaxed in a fixed cell and corrected for its strain", "program": "dft", "known_error": "In pure non-magnetic metals, plain r²SCAN missed 22 measured heats of solution by 0.13 eV on average and up to 0.5, 32 changes of volume by 0.6 Å³ and up to 3.8, with transition metals' the worst, and 18 bindings with a vacancy by 0.07 eV and up to 0.2, and all three heats at saturation were 0.3 to 0.7 eV too high; no compound was checked."}, "notes": ["One atom of Cu took the place of one of Ru or In or La in a supercell of 54 atoms that repeats every 10.9 Å, and the atoms were relaxed in the fixed cell. Each of five unlike sites was calculated.", "An element's sites are numbered in the order in which the structure lists them."], "structure": {"cell": {"a": 10.884, "c": 8.368}, "sites": [["La", "2a", 0, 0, 0], ["La", "16n", 0, 0.2788, 0.3011], ["Ru", "8i", 0.3484, 0, 0], ["In", "2b", 0, 0, 0.5], ["In", "8h", 0.2196, 0.2196, 0]], "relaxed_in": "r²SCAN", "starting_structure": "a calculated one from the Open Quantum Materials Database"}, "values": {"replaces": "Ru", "heat_of_solution_from_its_element_eV": 0.15, "chemical_potential_of_the_replaced_atom_for_that_heat_from_its_element_eV": -0.2, "heat_of_solution_at_saturation_eV": 0.22, "change_of_volume_Å3_per_solute_atom": -3.8}, "ground_state": {"method": "r²SCAN", "program": "dft", "energy_above_hull_meV_per_atom": 0, "magnetic_order": "none"}, "notes_on_the_results": {"notes": ["Its heat of solution on Ru is 0.15 eV, counted from fcc Cu (space group Fm-3m). That is for the growth of the host that favours the solute most, with a chemical potential, counted from the element at 0 K, of −0.20 eV for Ru, in equilibrium with solid La₃RuIn from OQMD and solid La₈Ru₃In₇ (structure by analogy). The heat would be 0.59 eV on In2, 0.69 eV on In1, 1.47 eV on La2 and 1.57 eV on La1, in the growth that favours each. So those differences needn't be site preferences. The Cu prefers the site of Ru to that of In2 by 0.48 eV where the host is grown poorest in Ru, the site of Ru to that of In2 by 0.35 eV where it is poorest in In, and the site of Ru to that of In2 by 0.21 eV where it is poorest in La. At saturation the heat on Ru is 0.22 eV, with chemical potentials, counted from the elements at 0 K, of −0.07 eV for Cu and −0.20 eV for Ru, in equilibrium with solid La₃RuIn from OQMD, solid LaCu₅ from the Materials Project and solid La₈Ru₃In₇ (structure by analogy). That heat depends on how stable solid La₃RuIn and solid La₈Ru₃In₇ really are, for which only a predicted structure was used. The higher the heat at saturation, the less dissolves.", "With the Cu on Ru, relaxing moves the nearest atoms: 2 La by 0.09 Å outwards; 2 In by 0.05 Å inwards. The Cu ends 0.54 Å off the site, and as nearest neighbours has 1 Ru at 2.73 Å, 6 La at 2.93 to 3.20 Å and 2 In at 3.03 Å. By the cell's stress and the host's bulk modulus, each atom of Cu would shrink the crystal by 3.8 Å³, or 14% of a mean atom's volume. The Cu has next to no moment.", "On In2 the Cu would change the volume by −9.1 Å³, and has 2 Ru at 2.67 Å and 1 La at 3.01 Å. On In1 it would change the volume by −13.0 Å³, and has 8 La at 3.28 Å. On La2 it would change the volume by −5.3 Å³, ends 1.07 Å off the site, and has 1 Ru at 2.65 Å, 1 La at 2.92 Å and 3 In at 3.02 to 3.06 Å. On La1 it would change the volume by −5.6 Å³, ends 1.05 Å off the site, and has 1 Ru at 2.67 Å, 2 In at 2.75 Å and 1 La at 3.10 Å.", "No site between the atoms was calculated. Each cell was relaxed again after the Cu had been pushed 0.3 Å off its place, so that no symmetry could hold it. That lowered the cell's energy by 0.33 eV for the lone Cu on La1, and the results above are for that form. A lower form may still have been missed. Zero-point motion and the entropy of vibrations are left out."]}, "run_times": {"this_property": ["Choice of a supercell: 3 s on 16 vCPUs (AMD EPYC).", "r²SCAN single point, 16 runs: from 39 s (54 atoms, 16 k-points, spin-polarised) to 6.5 min (54 atoms, 147 k-points) on 16 vCPUs, summing to 51 min.", "r²SCAN single point, 2 runs (54 atoms, 147 k-points): 5.0 to 6.9 min each on 32 vCPUs (Intel Xeon).", "r²SCAN relaxation in a fixed cell, 16 runs (54 atoms, 16 k-points): from 32 s (4 steps) to 6.6 min (8 steps) on 16 vCPUs (Intel Xeon), summing to 42 min.", "Together these used 31 vCPU-hours.", "Its runs, timed or not, include those on the perfect crystal, but not any shared ones behind its elements' energies and its competing phases."]}}